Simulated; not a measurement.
{"formula": "NaAgPbBr4", "space_group": "Imma", "property": "band gap", "method": {"name": "HSE06, without phonons or spin–orbit coupling, but for the values that name the coupling", "program": "dft", "known_error": "In our tests on ten halides of Tl or Pb, HSE06 without spin–orbit coupling missed the measured gap by 0.3 eV on average, either way."}, "notes": ["The change that spin–orbit coupling makes to the gap is from HSE06 made self-consistent with it.", "In our tests on five halides of Tl or Pb, HSE06's gap with the coupling was 0.4 to 1.0 eV narrower than the measured one.", "Coordinates of k are in the reciprocal axes of the conventional cell."], "structure": {"cell": {"a": 8.383, "b": 8.813, "c": 11.844}, "sites": [["Na", "4c", 0.25, 0.25, 0.25], ["Ag", "4e", 0, 0.25, 0.6526], ["Pb", "4a", 0, 0, 0], ["Br", "8h", 0, 0.0207, 0.2532], ["Br", "8i", 0.2496, 0.25, -0.0004]], "relaxed_in": "r²SCAN+rVV10", "starting_structure": "a calculated one from the Alexandria database"}, "values": {"band_gap_eV": 3.67, "gap_type": "indirect", "valence_top_at": "zone-boundary point k = (0, 0, 1)", "conduction_bottom_at": "Γ", "least_direct_gap_eV": 3.84, "least_direct_gap_at": "zone-boundary point k = (0.5, 0, 0.5)", "band_gap_with_spin_orbit_eV": 3.22, "least_direct_gap_with_spin_orbit_eV": 3.39}, "ground_state": {"method": "r²SCAN+rVV10", "program": "dft", "energy_above_hull_meV_per_atom": 42, "band_gap_eV": 3.07, "band_gap_with_spin_orbit_eV": 2.64, "magnetic_order": "none"}, "run_times": {"this_property": ["HSE06 single point with band energies, 2 runs (14 atoms): 14 s (2×2×2 k-mesh, bands at 1 k-point) and 22 s (16 k-points, bands at 5 k-points) on 16 vCPUs (Intel Xeon).", "HSE06+SOC single point with band energies (14 atoms, 2×2×2 k-mesh, bands at 1 k-point): 57 s on 16 vCPUs (Intel Xeon).", "Together these used 25 vCPU-minutes."]}}